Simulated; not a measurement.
{"formula": "RhPdAuSn", "space_group": "F-43m", "property": "optical response and colour of a metal", "method": {"name": "r²SCAN", "program": "dft", "known_error": "In our tests on 21 metals, its reflectance near 633 nm missed the measured one by 4 percentage points in the median, but by 19 to 28 in copper, TiN and AuAl₂, and in an earlier test by 38 in VN."}, "notes": ["The spectrum is that of independent particles, without local fields or spin–orbit coupling. The free electrons' damping isn't calculated, but taken as 0.1 eV. The transitions between bands are smeared by 0.1 eV, and their lifetimes, which would smooth peaks and dips, are left out.", "A reflectance is a flat surface's at normal incidence, and the colour is that of its mirror reflection in daylight. They and ε are means over polarisations. The film is free-standing and has that mean ε, and the sunlight is AM1.5G. The sphere is far smaller than the wavelength, and a value for a range is a mean over photon energy.", "r²SCAN puts the filled d bands of Au too high, so any transitions from them begin too low, in a true metal by some tenths of an eV.", "The lowest plasmon is taken as the first energy at which ε₁ rises through zero with an ε₂ under 2, or under 5 if that zero is sharp."], "values": {"unscreened_plasma_energy_of_free_electrons_eV": 6.12, "lowest_plasmon_eV": null, "interband_onset_eV": null, "reflectance_percent": {"450 nm": 42, "550 nm": 50, "633 nm": 55, "650 nm": 56}, "permittivity_at_633_nm": {"ε1": -4.5, "ε2": 14}, "interband_ε2": {"0.5 eV": 36, "0.75 eV": 18, "1 eV": 13, "1.25 eV": 14, "1.5 eV": 14, "2 eV": 13, "3 eV": 10, "5 eV": 7.6}, "plasmonic_quality_−ε1/ε2_at_633_nm": 0.32, "colour_CIELAB": {"L*": 76, "a*": 2, "b*": 8, "C*": 8}, "sunlight_absorbed_by_an_opaque_piece_percent": 40, "daylight_through_a_10_nm_film_percent": 35, "absorption_of_a_small_sphere_in_water_um2_per_um3": {"400 to 700 nm": 21, "700 to 1350 nm": 7.4}, "mean_interband_ε2_from_800_to_2500_nm": 17}, "structure": {"cell": {"a": 6.406}, "sites": [["Rh", "4a", 0, 0, 0], ["Pd", "4b", 0.5, 0.5, 0.5], ["Au", "4c", 0.25, 0.25, 0.25], ["Sn", "4d", 0.75, 0.75, 0.75]], "relaxed_in": "r²SCAN", "starting_structure": "a calculated one from the Alexandria database"}, "ground_state": {"method": "r²SCAN", "program": "dft", "energy_above_hull_meV_per_atom": 56, "magnetic_order": "none"}, "notes_on_the_results": {"notes": ["The mean ε₁ first rises through zero at 2.60 eV, but with an ε₂ of 10 that is too damped to count as a plasmon. The mean ε has no plasmon up to 24 eV.", "Up to 8 eV, the mean ε₂ of the transitions between bands has local peaks of 17 at 1.8 eV and 13 at 5.6 eV. It is already over 1 at 0.3 eV, the lowest energy that is looked at, so no onset is given.", "Between 0.5 and 5 eV, a small sphere of it in water absorbs with its most prominent peak at 3.76 eV, where its cross-section for each volume is 44 μm² per μm³ and ε is 0.22 + 7.1i. The sphere's plasmon needs ε₁ near −3.5 and a small ε₂."]}, "run_times": {"this_property": ["r²SCAN single point with independent-particle optics (4 atoms, 1,024 k-points, 67 bands, k·p interpolation between the k-points): 24 s on 4 vCPUs (Intel Xeon)."]}}